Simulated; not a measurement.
{"fragment": "CH3CH(CH3)NCCH3", "formula": "C5H10N", "face": "Ni₂Al₃(10-11)", "about": "Part of a network of reactions for the thermal atomic layer deposition of Ni2Al3 on itself. The slab was cut from the crystal at rev-vdW-DF2's lattice (a = 4.023, c = 4.895 Å), and is 8.5 Å thick, with its lowest 56% of atoms held and Al outermost. In rev-vdW-DF2 it had the lowest surface energy of 27 endings of 9 low-index faces that aren't polar, each in its smallest cell, at chemical potentials midway between those of the film's equilibria with its two neighbouring solids. In rev-vdW-DF2's tests of this slab with Cl, CO and an adatom, a finer k-mesh than the energies' moved an energy of adsorption by up to 0.01 eV (0.9%), a wider cell (where the site was the same) by 0.01 eV (0.9%), and more held layers by 0.04 eV (2.9%), where the percentages are of those energies' mean size.", "method": "Plane-wave PAW DFT. rev-vdW-DF2 made the structures and vibrations, from starts that learned potentials proposed, and r²SCAN+rVV10, optB88-vdW and RPBE are single points on those structures. optB88-vdW is close kin to rev-vdW-DF2, so their agreement shows little, and RPBE has no dispersion, so it binds large fragments too weakly. A star marks what is adsorbed. Each fragment is alone in its cell on a clean face, where a film that grows is crowded and rough. Energies are electronic, with no zero-point energy unless they say so. The slab is Al60Ni30, with its lowest 50 atoms held, in a cell of 1.21 nm² by 25 Å, with a dipole correction. Its k-mesh is 2×2 shifted for structures and 3×3 for energies, which are extrapolated from a Gaussian smearing of 0.2 eV. Each energy had a search for lower electronic states. rev-vdW-DF2's also tested for a magnet, and the other methods have spin only where it found one. Free molecules and solids were relaxed in rev-vdW-DF2 too, in cells and meshes of their own, and each method has one cutoff for them and the slab. Atoms count as bonded within 1.22 times the sum of their covalent radii plus 0.1 Å, and hollows of different stacking aren't told apart. Wavenumbers are with the slab held still, so by the reduced mass the stretch of a bond to one of its atoms is too low, by up to about half where that atom is much the lighter.", "search": "The learned potential PET-MAD relaxed 112 starts, which were made by docking it at random sites. It then tried 96 changes to the lowest. Another learned potential relaxed 144 more starts. DFT relaxed 5 of the proposed structures.", "known_errors": ["Against 9 binding energies of H, O and small molecules on Ru, Rh and Ir, derived from measurements, the mean absolute error was 0.33 eV (29% of the mean size) in rev-vdW-DF2, 0.49 (43%) in r²SCAN+rVV10, 0.33 (29%) in optB88-vdW and 0.29 (25%) in RPBE. In rev-vdW-DF2, all of them were too strong. RPBE's error is mostly that of NH₃ and two alkanes, which it binds too weakly or not at all. In rev-vdW-DF2, 7 differences between them of over 0.2 eV (0.61 on average) were 25% off, and 100% had the right sign. So rev-vdW-DF2 missed our pass mark (0.2 eV and 25%, with differences under 50% off and 85% right in sign). Trends between faces are barely tested. No measured case had a halogen, a precursor or a large ligand, or was on Mo or a compound.", "A random 75 early fragments were searched again, about three times as hard and from another seed. In rev-vdW-DF2 that found a state over 0.1 eV lower (3% of a mean formation energy) in 6 of them, by at most 0.8 eV. The larger ones among them had had about 50 to 65 starts on PET-MAD, where later ones have 112."], "formation_energy_eV": {"reaction": "5 CH4(g) + NH3(g) → CH3CH(CH3)NCCH3* + 6.5 H2(g)", "rev-vdW-DF2": 2.74, "r²SCAN+rVV10": 3.21, "optB88-vdW": 2.57, "RPBE": 4.8, "range": "2.23 eV, 67% of their mean size (0.64 eV without RPBE)", "signs": "agree"}, "in_rev-vdW-DF2": {"bonded": "C to 2 Al; N to 2 Al", "bonds_to_the_slab_Å": {"C5–Al(s)": [2.01, 2.08], "N6–Al(s)": [1.96, 2.04]}, "own_bonds_Å": {"C1–C5": 1.53, "C5–N6": 1.52, "N6–C7": 1.5, "C7–C9": 1.53, "C7–C13": 1.52}, "bader_charge_e": -2.24, "bader_charges_e": {"C1": 0.01, "C5": -0.98, "N6": -1.5, "C7": 0.32, "C9": 0.0, "C13": 0.01}, "work_function_eV": {"clean": 3.87, "with_it": 3.46}, "largest_move_of_a_slab_atom_Å": 0.32, "wavenumbers_cm-1": "73 105 120 157 191 221 253 264 275 304 348 391 413 452 552 598 773 839 898 910 935 994 1007 1064 1105 1123 1156 1303 1325 1340 1352 1360 1413 1420 1424 1435 1443 1451 2864 2899 2916 2921 2944 2953 2964 2989 2998 3010", "poses_and_their_eV_above_it_on_the_structures_mesh": [["C to 2 Al; N to 2 Al", 0.0], ["C to 2 Al; N to 2 Al", 0.03], ["C to 1 Al; N to 1 Al", 0.07]], "structure_Å": "C1 0.00 0.00 2.64; H2 1.06 0.25 2.46; H3 -0.01 -1.04 3.01; H4 -0.33 0.65 3.47; C5 -0.79 0.19 1.34; N6 -2.27 -0.16 1.41; C7 -2.84 -0.17 2.80; H8 -2.11 -0.68 3.44; C9 -3.04 1.25 3.33; H10 -2.15 1.87 3.16; H11 -3.26 1.23 4.41; H12 -3.89 1.74 2.82; C13 -4.14 -0.98 2.90; H14 -4.96 -0.52 2.33; H15 -4.00 -2.01 2.54; H16 -4.45 -1.03 3.95; Al(s) 0.27 -0.93 -0.05; Al(s) -0.38 1.75 0.13; Al(s) -3.19 1.03 0.05; Al(s) -2.48 -1.60 0.09"}, "run_times": ["a search for a fragment's poses with the learned potential PET-MAD (106 atoms): 731 s on 16 vCPUs (AMD EPYC).", "relaxations with a learned potential, and not DFT (106 atoms): 27 s on one shared H100.", "rev-vdW-DF2 relaxation of a slab, 6 runs (90 to 106 atoms): 31 to 187 s each on 16 vCPUs (AMD EPYC, Intel Xeon).", "rev-vdW-DF2 single point on a slab, with a search for lower electronic states, 4 runs (90 to 106 atoms): 43 to 650 s each on 16 vCPUs (Intel Xeon).", "r²SCAN+rVV10 single point on a slab, with a search for lower electronic states, 2 runs (90 to 106 atoms): 135 to 152 s each on 16 vCPUs (AMD EPYC).", "optB88-vdW single point on a slab, with a search for lower electronic states, 2 runs (90 to 106 atoms): 32 to 56 s each on 16 vCPUs (AMD EPYC).", "RPBE single point on a slab, with a search for lower electronic states, 2 runs (90 to 106 atoms): 42 to 87 s each on 16 vCPUs (AMD EPYC, Intel Xeon).", "rev-vdW-DF2 force constants of an adsorbate by finite differences in the DFT code, 3 runs (106 atoms): 428 to 665 s each on 16 vCPUs (AMD EPYC)."]}